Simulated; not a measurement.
{"formula": "SrSnTeO6", "space_group": "P312", "property": "point defect", "of": {"defect": "Tb on Sr's site"}, "method": {"name": "HSE06 supercell at one k-point, with the atoms held where r²SCAN left them after a search in PBEsol, and corrected for its size, with the 4f electrons of Tb held in the core, as many as Tb³⁺ has", "program": "VASP 6.6.1, with our DFT code for the band gap and the permittivities, and pydefect 0.10.1 for the correction", "known_error": "This sort of defect wasn't checked systematically, but donors' levels deeper than 0.1 eV were 0.3 eV from measured ones on average, and anion vacancies' 0.5 eV; any level at which the 4f shell of Tb gains or loses an electron is missing, and so is any charge that needs one."}, "notes": ["Charges from +1 to −1 were calculated, in a supercell of 72 atoms whose images lie 10.6 Å apart. There, at one mean-value k-point, away from Γ, VASP relaxed ten defect structures with PBEsol, and then, with r²SCAN, the best at each charge that the defect held. A relaxation stops, often at its first step in the second functional, once it is predicted to gain under 4 meV more in the first or 8 meV in the second, and that gain is counted. One that runs out of steps may have up to 50 meV left. The size correction (after Kumagai and Oba) uses a static permittivity of 7.1 to 9.5 by axis.", "VASP then ran HSE06 on three of the defect's structures and on the perfect cell, with the atoms held. Those are the states that were stable in r²SCAN or might become so, and the hybrid hasn't tested any other charge. The valence-band top is the perfect cell's highest level, moved by r²SCAN's step from its k-point to the true top, and the gap of 4.6 eV is HSE06's by our DFT code. These values leave out spin–orbit coupling, which hardly changes the ground state's gap.", "This Tb has its usual valence at a charge of +1, so at −1 the last electrons may be trapped on the host's atoms beside it. Only the nearest neighbours are listed, so longer bonds may be left out.", "The remaining notes are on the crystal's structure and ground state.", "The gap in r²SCAN is typically 20 to 30% too narrow, by our tests."], "caution": "Some of these results are doubtful; see the notes after them.", "structure": {"cell": {"a": 5.319, "c": 5.368}, "sites": [["Sr", "1a", 0, 0, 0], ["Sn", "1d", "1/3", "2/3", 0.5], ["Te", "1f", "2/3", "1/3", 0.5], ["O", "6l", 0.3847, 0.0186, 0.705]], "relaxed_in": "r²SCAN", "starting_structure": "a calculated one, made by putting other elements into a structure from the Materials Project or the Crystallography Open Database and relaxing it with the learned potential PET-OMat"}, "values": {"host_band_gap_eV": 4.59, "stable_charges": null, "transition_levels": [{"charges": "+1/-1", "above_valence_band_eV": null, "below_conduction_band_eV": null}]}, "ground_state": {"method": "r²SCAN", "program": "our DFT code", "energy_above_hull_meV_per_atom": 0, "magnetic_order": "none"}, "notes_on_the_results": {"notes": ["As the Fermi level rises through the gap, the defect's charge seems to go from +1 to −1. (+1/−1) isn't settled: at a charge of 0, the study in r²SCAN, with self-interaction taken out, traps its electron, and the hybrid binds it less than that study does, and by under 0.6 eV if at all, on a structure from that study. Whatever that state's energy, the charges +1 and −1 cross 4.21 eV above the valence-band top and 0.39 eV below the conduction-band bottom, so the donor level is at least that deep. The charge of −1 may not be stable at all, since the state at a charge of 0 may lie lower.", "Counting from the valence-band top, the study from r²SCAN's energies, in the same gap, has (+1/0) at 3.79 eV. That study's energy at a charge of 0 isn't plain r²SCAN's, whose self-interaction tends to spread a carrier. The trapped electron's energy is taken from its orbital, as calculated in the same structure without that carrier. Not all of that study's levels are settled.", "At a charge of +1, it has 6 O at 2.42 Å, where Sr had 6 O at 2.55 Å. At a charge of −1, it has 6 O at 2.05 to 2.57 Å, where Sr had 6 O at 2.55 Å.", "With self-interaction taken out, the study in r²SCAN traps an electron 0.80 eV from the conduction-band bottom, at a charge of 0. Methods can differ by half an eV or more on such a carrier, even on one structure.", "The 4f electrons of Tb are held in the core, so any band edge, level or trapping that they would bring is left out. At a charge of −1 the extra electrons spread widely from each of the search's usual starting structures that settled in PBEsol, whose conduction band lies too low. So three distorted starting structures were relaxed again at a k-point where that band lies 0.65 eV higher. The lowest structure that kept those electrons localised was relaxed in r²SCAN at the usual k-point, and kept them there too.", "These further numbers aren't settled. A state at a charge of 0 isn't counted, since a carrier is bound less than in r²SCAN with its self-interaction taken out. If it is counted, then by HSE06's own states, at +1, 0 and −1, the metastable (+1/0) lies 0.12 eV below the conduction-band bottom.", "No starting structure put a second electron into the first one's distortion, so a state with two may lie lower than any here, which would deepen its level or add one.", "HSE06 often makes so wide a gap too narrow, by a few tenths of an eV or, in the widest, by over 2 eV, so levels may lie further from one edge or both than is given, and one just inside the true gap may be missed."]}, "run_times": {"this_property": ["Our DFT code, r²SCAN single point (9 atoms, 81 k-points): 8 s on 4 vCPUs (AMD EPYC).", "Our DFT code, HSE06 single point with band energies (9 atoms, 4×4×4 k-mesh, bands at 1 k-point): 14 s on 16 vCPUs (Intel Xeon).", "Our DFT code, r²SCAN single point with band energies (9 atoms, 6×6×6 k-mesh, bands at 4 k-points): 16 s on 4 vCPUs (Intel Xeon Platinum 8259CL).", "Our DFT code, r²SCAN DFPT Γ-point phonons, permittivity and Born charges with their ground state (9 atoms, 81 k-points, further k-points of its own for the field's response): 53 s on 4 vCPUs (Intel Xeon 6975P-C).", "pydefect, finite-size charge corrections, 15 runs: 2 to 3 s each on 4 vCPUs (AMD EPYC), summing to 41 s.", "Its runs, timed or not, include those on the perfect crystal, and the semilocal search for the defect's structures."]}}